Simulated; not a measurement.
{"formula": "Sr7W4O19", "space_group": "C2/m", "property": "orbital make-up of the electronic states", "method": {"name": "r²SCAN, with Löwdin's projections of the states", "program": "our DFT code", "known_error": "In our tests on 61 crystals, our DFT code and VASP agreed within 0.05 eV on a centre and 1 point on a share nine times in ten, but another choice of orbitals often changes a share by 10 to 60% of itself, and typically moves a centre by 0.1 eV, or by 0.3 for an early metal's d and 0.7 for a metal's p."}, "notes": ["Our DFT code projects the states on free atoms' orbitals, made orthogonal by Löwdin's method, and our own script averages over energy, so counts and shares are approximate.", "A shell's centre is the mean energy of the middle 80% of its filled states, over all its element's atoms, and its marks are the means around their 10% and 90% points. Its count includes its share of the bonds, so a formally empty shell has one too.", "What a shell has below the lowest energy that is counted, as in the 2s bands of N, O and F, is left out, so its count can be short.", "Energies are from the valence-band top, and states are counted down to −12 eV. A shell may have gaps between its marks, so its centre is a mean and needn't be a level. Weight in a distant band can pull a mark far out, and the centre too.", "The shares of the highest filled and the lowest empty state are means over any states that are degenerate with them. Those within 0.3 eV can differ, since a flatter band nearby can outweigh that state.", "The rest of the states lies in shells that aren't named, such as most elements' outer s, or in no orbital, as between the atoms. Most metals' empty p shells aren't projected on, so their neighbours' counts and shares take in part of that weight.", "The empty d shell of Sr is projected on for the shares, and not for the counts.", "The d shell of Sr is wide enough to take in part of the neighbours' states, so its weight in the filled states can be too high.", "These states are calculated without spin–orbit coupling, which would split W 5d.", "The remaining notes are on the crystal's structure and ground state.", "In a wide-gap oxide of Ti, V, Nb, Ta, Mo or W, the gap in r²SCAN is typically 0 to 15% below the measured edge of absorption, by our tests."], "values": {"filled_shells": {"W 5d": {"electrons_per_atom": 3.1, "centre_eV": -4.2, "lower_mark_eV": -5.3, "upper_mark_eV": -2.9}, "O 2p": {"electrons_per_atom": 5.0, "centre_eV": -2.18, "lower_mark_eV": -4.7, "upper_mark_eV": -0.5}}, "shares_within_0.3_eV_of_the_valence_band_top_percent": {"O 2p": 96, "Sr 4d": 2, "W 5d": 1, "the rest": 1}, "shares_within_0.3_eV_of_the_conduction_band_bottom_percent": {"W 5d": 65, "O 2p": 26, "Sr 4d": 5, "the rest": 4}, "shares_of_the_highest_filled_state_percent": {"O 2p": 98, "W 5d": 1, "Sr 4d": 1, "the rest": 1}, "shares_of_the_lowest_empty_state_percent": {"W 5d": 67, "O 2p": 23, "Sr 4d": 6, "the rest": 4}}, "structure": {"cell": {"a": 13.728, "b": 5.597, "c": 10.442, "beta": 98.17}, "sites": [["Sr", "2a", 0, 0, 0], ["Sr", "4i", 0.0829, 0, 0.6615], ["Sr", "4i", 0.2924, 0, 0.9125], ["Sr", "4i", 0.3604, 0, 0.5474], ["W", "4i", 0.1748, 0, 0.2825], ["W", "4i", 0.4638, 0, 0.1808], ["O", "2b", 0, 0.5, 0], ["O", "4i", 0.1007, 0, 0.4277], ["O", "4i", 0.1949, 0, 0.1118], ["O", "4i", 0.4535, 0, 0.3559], ["O", "8j", 0.0713, 0.2598, 0.2149], ["O", "8j", 0.1219, 0.2549, 0.8706], ["O", "8j", 0.2426, 0.2582, 0.6539]], "relaxed_in": "r²SCAN", "starting_structure": "a calculated one from the Materials Project"}, "ground_state": {"method": "r²SCAN", "program": "our DFT code", "energy_above_hull_meV_per_atom": 4, "magnetic_order": "none"}, "run_times": {"this_property": ["Our DFT code, r²SCAN single point with density of states, 2 runs (30 atoms, 75 k-points, 726-point k-mesh for the density of states): 73 to 94 s each on 16 vCPUs (AMD EPYC).", "Of these, the runs added for the analysis of the shells (methods run: r²SCAN) used 25 vCPU-minutes.", "Of these, the runs added for the analysis of the band edges (methods run: r²SCAN) used 19 vCPU-minutes.", "A calculation may also rest on runs that weren't added for it."]}}